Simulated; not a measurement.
{"formula": "YPd6Zn5", "space_group": "Cmmm", "property": "electric field gradients and quadrupole couplings", "method": {"name": "r²SCAN", "program": "our DFT code", "known_error": "In our tests on 74 crystals, 83 quadrupole couplings of various elements lay typically 10% from the measured ones, and within 25% four times in five, though small ones can be far off."}, "notes": ["The gradients are for atoms at rest. Vzz is the tensor's principal value of largest size. A coupling is the size of eQVzz/h, for the isotope's tabulated quadrupole moment Q (Stone, IAEA, INDC(NDS)-0833, 2021). A site's number counts its element's sites in the structure's order."], "caution": "Some of these results are doubtful; see the notes after them.", "structure": {"cell": {"a": 4.109, "b": 12.44, "c": 7.089}, "sites": [["Y", "2a", 0, 0, 0], ["Pd", "4l", 0, 0.5, 0.271], ["Pd", "8n", 0, 0.1708, 0.2658], ["Zn", "2d", 0, 0, 0.5], ["Zn", "4i", 0, 0.3213, 0], ["Zn", "4j", 0, 0.3358, 0.5]], "relaxed_in": "r²SCAN", "starting_structure": "a calculated one from the Alexandria database"}, "values": {"sites": {"Y": {"Vzz_1e21_V_per_m2": -2.09, "asymmetry": 0.64}, "Pd1": {"Vzz_1e21_V_per_m2": -5.91, "asymmetry": 0.61, "isotope": "105Pd", "quadrupole_coupling_size_MHz": 94.2, "highest_NQR_line_MHz": 26.6}, "Pd2": {"Vzz_1e21_V_per_m2": 5.44, "asymmetry": 0.19, "isotope": "105Pd", "quadrupole_coupling_size_MHz": 86.8, "highest_NQR_line_MHz": 25.9}, "Zn1": {"Vzz_1e21_V_per_m2": -1.86, "asymmetry": 0.21, "Vzz_axis": "along c", "isotope": "67Zn", "quadrupole_coupling_size_MHz": 5.49, "highest_NQR_line_MHz": 1.63}, "Zn2": {"Vzz_1e21_V_per_m2": -2.6, "asymmetry": 0.13, "Vzz_axis": "along c", "isotope": "67Zn", "quadrupole_coupling_size_MHz": 7.68, "highest_NQR_line_MHz": 2.3}, "Zn3": {"Vzz_1e21_V_per_m2": -1.35, "asymmetry": 0.41, "Vzz_axis": "along c", "isotope": "67Zn", "quadrupole_coupling_size_MHz": 3.97, "highest_NQR_line_MHz": 1.15}}}, "ground_state": {"method": "r²SCAN", "program": "our DFT code", "energy_above_hull_meV_per_atom": 48, "magnetic_order": "none"}, "notes_on_the_results": {"notes": ["The gradient at Pd1 and Pd2 is what is left of large parts that cancel. In our repeats of gradients over 0.3 × 10²¹ V/m² that passed our other checks, our DFT code's and VASP's sizes differed by over a quarter at 3 of 36 sites of Pd and 12 of 55 of Pt.", "At Y, Pd1 and Pd2, a coarser mesh of k-points may change the gradient by up to a quarter, or by 0.04 × 10²¹ V/m² where it is small."]}, "run_times": {"this_property": ["Our DFT code, r²SCAN single point with electric field gradients (12 atoms, 1,120 k-points): 20 s on 16 vCPUs (AMD EPYC).", "Our DFT code, r²SCAN single point with electric field gradients (12 atoms, 480 k-points): 48 s on 4 vCPUs (AMD EPYC).", "Together these used 8.5 vCPU-minutes."]}}